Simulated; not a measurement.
{"material": "amorphous SiO₂/largely crystalline HfO₂ with an oxide layer of 75% Ti and 25% Pr", "family": "dipole layers between amorphous silica and largely crystalline hafnia", "design": {"dopant": "Ti", "codopant": "Pr", "share": 25}, "added_cations_1e14_per_cm2": {"Pr": 1.81, "Ti": 5.44}, "method": "Learned potentials made this structure. NEP89 quenched the two films, and PET-MAD relaxed them, and then, with every mass set to 25 u, melted the middle of the stack at 5000 K, held it at 3200 K for 4.5 ps, cooled it to 1400 K in 9 ps and then to 100 K, and relaxed it. r²SCAN in our DFT code at 500 eV (PAW, Γ point, dipole correction) then relaxed it for up to 12 steps, towards 0.12 eV/Å. Atoms tagged 0 stayed where the potentials put them, and those tagged 2 moved as one body. The undoped stacks' and crystalline oxides' values were calculated beforehand in our DFT code, with the same PAW files. A threshold shift is the vacuum step of a blank, which is the same stack with a layer of HfO₂, less this stack's. The learned potential is poor for open 4f shells, so it melted La in place of Pr, and only the DFT relaxation tells the two apart. There Pr is trivalent, with its 4f electrons held in the core, so their levels are left out of the gap.", "check_against_measurements": "This method missed its check: for six elements, differences between mean shifts were 0.32 V off, where 0.25 was allowed and predicting no change gives 0.44. That supports a large change's direction, and not its size. The other quantities are unchecked. No measured shift was compared for Pr. Measured with Ti alone, in other stacks: about +0.25 V for 1 nm of its oxide (Maeng et al., Applied Physics Letters 96, 082905, 2010).", "limits": "There is no silicon channel, gate metal or fixed charge, and the layer was put at the interface by hand. The potentials have no explicit long-range electrostatics. PET-MAD's energies favour large dipoles more than r²SCAN's do, so it probably exaggerates differences between layers. The slab's free faces can set its gap. The melt's height is fixed by an assumed volume for each oxide, which the added thickness mostly repeats.", "note": "This is one small glass. Its step scatters from glass to glass by 0.6 to 1.2 V, depending on the layer, so only the mean of many is a prediction. A state's shares are as our DFT code divides it among the atoms, and another division would give other shares.", "caution": "Some of these results are doubtful; see the notes after them.", "zero_of_the_shifts": "The blank only adds HfO₂ to HfO₂, which should shift nothing, yet its vacuum step lies 0.26 ± 0.05 V from that of the stack with no layer, for an unknown cause. So the zero of these shifts is unsure by about that much, and those from the blank were mostly more negative than the measured ones. This layer's mean shift is negative from the blank and positive from the stack with no layer, so the calculation doesn't show which way it moves a threshold.", "threshold_shift_of_all_cells_V": {"mean": -0.144, "standard_error": 0.068, "cells": 127, "mean_from_the_stack_with_no_layer": 0.122}, "r2SCAN": {"vacuum_step_hafnia_less_silica_eV": -0.429, "slab_gap_eV": 2.552, "highest_filled_state_shares": {"O": 0.95, "Si": 0.0, "Hf": 0.05, "Ti": 0.0, "Pr": 0.0}, "lowest_empty_state_shares": {"O": 0.21, "Si": 0.0, "Hf": 0.01, "Ti": 0.76, "Pr": 0.01}, "threshold_shift_V": -0.025, "largest_force_left_eV_per_angstrom": 0.093, "dopants": {"Pr": {"effective_coordination_number": 5.99, "oxygen_bond_angstrom": 2.482, "share_of_its_oxygens_on_Si": 0.47, "share_of_its_oxygens_on_Hf": 0.6}, "Ti": {"effective_coordination_number": 4.2, "oxygen_bond_angstrom": 1.855, "share_of_its_oxygens_on_Si": 0.48, "share_of_its_oxygens_on_Hf": 0.43}}, "Si_O_Si_bridges": 38, "oxygens_on_one_Si": 20, "O_O_bonds": 0}, "structure_from_the_learned_potentials": {"cell_angstrom": [10.5, 10.5, 29.0], "elements": "O O Si Si Si O O O Si O O Si O O Si O Si O Si Si O O O O O Si O Si O O O O Si O Si Si O O Si O O O O Si O O O O O O Si O O Si O O O O O O Si O Si O Si Si O O O Si Si O O O O O O O Hf O O Hf O Hf O Hf Hf O Hf O Hf Hf O O Hf O O O Hf O O O O O O Hf O O Hf O O Hf O O Hf O Hf O Hf O Hf Hf Hf O Hf O Hf O O O Hf O O O O O O O O O Hf O O Hf O Ti O Ti O Pr O O O Pr O O O O O O Ti O Ti Ti O Ti O", "tags": "11100011100110011011101000011110000000100010011110101111001111101011100022111121112122111221121122212221122111211111211112212211121212112211111211111111111111111111111", "positions_angstrom": [[3.994, 9.063, 10.048], [10.008, 3.286, 11.79], [1.472, 6.44, 11.151], [5.177, 0.056, 6.764], [10.236, 8.836, 7.15], [8.065, 0.122, 8.463], [5.467, 4.848, 13.039], [1.75, 10.371, 10.23], [7.275, 9.303, 11.598], [1.141, 4.42, 7.544], [4.697, 5.555, 5.584], [2.011, 8.527, 15.501], [4.008, 2.672, 12.936], [2.021, 5.082, 5.179], [1.091, 3.98, 5.977], [1.833, 8.004, 11.329], [2.695, 9.302, 11.023], [6.965, 6.523, 6.727], [9.236, 10.248, 9.533], [4.853, 4.765, 9.428], [1.255, 6.206, 9.533], [5.476, 10.496, 8.327], [6.878, 7.732, 11.44], [4.266, 1.364, 6.365], [8.49, 2.088, 6.734], [3.159, 6.142, 5.709], [2.283, 10.496, 5.394], [4.952, 10.373, 9.835], [1.558, 2.447, 10.092], [9.829, 1.123, 10.195], [5.466, 6.176, 9.97], [9.384, 10.019, 6.354], [2.674, 8.983, 5.907], [4.204, 9.258, 6.485], [2.622, 1.268, 6.377], [8.585, 3.684, 6.391], [8.774, 4.814, 7.571], [2.877, 6.382, 7.296], [2.406, 1.179, 9.518], [6.706, 0.15, 6.158], [2.934, 7.616, 5.025], [1.292, 8.655, 6.739], [1.757, 9.911, 14.681], [8.154, 0.487, 6.885], [1.854, 2.555, 5.799], [1.626, 7.118, 14.728], [3.268, 4.687, 9.165], [9.559, 7.991, 13.877], [5.194, 3.682, 10.61], [9.471, 7.399, 6.957], [5.306, 3.408, 12.223], [7.084, 4.106, 5.8], [7.588, 9.651, 13.149], [0.331, 2.027, 11.078], [6.148, 10.284, 10.933], [1.095, 8.754, 16.823], [10.009, 3.853, 5.544], [5.543, 4.683, 7.947], [3.245, 10.024, 12.343], [7.939, 6.948, 9.067], [8.274, 8.844, 14.424], [6.713, 2.595, 12.532], [5.448, 0.6, 15.973], [2.164, 1.002, 7.937], [6.991, 6.556, 10.329], [2.068, 5.464, 8.36], [6.668, 1.113, 15.042], [3.97, 1.193, 9.971], [1.019, 1.52, 12.485], [8.352, 6.4, 7.59], [6.032, 5.204, 6.474], [10.206, 9.215, 8.731], [9.363, 3.279, 22.33], [1.857, 10.14, 21.711], [9.925, 1.789, 20.448], [9.57, 6.296, 16.074], [7.146, 7.762, 17.974], [4.22, 4.572, 16.542], [3.3, 8.54, 22.16], [10.234, 4.868, 20.406], [6.673, 2.018, 21.981], [7.576, 9.897, 18.526], [9.942, 8.624, 23.975], [5.883, 3.682, 21.103], [1.888, 1.545, 23.636], [3.069, 1.504, 21.973], [2.892, 0.916, 13.666], [4.976, 5.676, 21.056], [6.213, 3.783, 17.091], [4.117, 3.322, 22.126], [8.674, 1.361, 22.125], [0.514, 10.498, 20.031], [9.608, 10.355, 18.477], [6.798, 4.696, 22.87], [5.976, 0.115, 21.117], [0.559, 4.668, 14.03], [9.754, 6.974, 22.089], [7.2, 7.687, 23.901], [5.925, 6.56, 22.95], [2.503, 5.55, 11.978], [9.868, 10.115, 21.835], [1.493, 3.496, 21.836], [1.969, 8.592, 23.79], [2.467, 0.002, 18.263], [8.773, 9.796, 15.621], [0.614, 6.866, 23.55], [1.711, 6.756, 21.851], [1.996, 1.548, 20.176], [5.832, 7.624, 19.918], [2.373, 5.01, 20.119], [1.88, 4.971, 23.859], [3.614, 1.588, 18.608], [4.247, 0.362, 14.956], [5.515, 9.624, 19.294], [8.534, 2.758, 18.998], [7.945, 4.585, 17.99], [8.708, 5.184, 22.091], [4.945, 6.671, 14.678], [1.0, 3.352, 19.787], [9.33, 2.183, 14.493], [0.756, 6.553, 19.903], [3.011, 5.116, 22.151], [0.5, 3.328, 23.53], [7.778, 5.26, 10.943], [8.37, 8.483, 22.496], [9.884, 1.363, 23.818], [2.688, 8.424, 18.305], [1.97, 6.491, 18.205], [4.633, 1.59, 20.311], [7.367, 10.277, 22.494], [3.592, 5.104, 18.34], [9.904, 5.154, 23.871], [4.932, 1.744, 17.043], [5.384, 8.332, 21.713], [7.476, 1.004, 19.802], [0.986, 8.584, 19.619], [3.93, 6.707, 23.211], [4.296, 10.464, 22.398], [5.257, 3.952, 18.957], [7.361, 6.776, 21.413], [5.561, 7.71, 16.392], [4.653, 6.99, 18.186], [7.752, 3.989, 20.461], [0.676, 10.213, 23.424], [1.636, 2.19, 14.858], [8.426, 6.317, 17.571], [3.476, 8.113, 20.179], [7.48, 2.38, 14.174], [9.56, 6.784, 18.797], [3.191, 5.128, 14.103], [8.647, 9.454, 10.784], [2.568, 3.246, 18.325], [10.447, 6.226, 11.768], [0.084, 0.431, 16.356], [7.445, 2.171, 17.452], [7.637, 8.936, 20.282], [8.428, 5.483, 13.608], [3.499, 8.354, 16.262], [6.014, 9.76, 16.718], [7.149, 7.753, 14.906], [0.352, 2.86, 13.803], [10.359, 2.85, 18.189], [6.56, 5.75, 14.425], [10.279, 6.439, 14.493], [6.603, 5.826, 16.352], [9.17, 4.999, 12.017], [6.782, 3.808, 15.037]]}, "structure_after_r2SCAN": {"cell_angstrom": [10.5, 10.5, 29.0], "elements": "O O Si Si Si O O O Si O O Si O O Si O Si O Si Si O O O O O Si O Si O O O O Si O Si Si O O Si O O O O Si O O O O O O Si O O Si O O O O O O Si O Si O Si Si O O O Si Si O O O O O O O Hf O O Hf O Hf O Hf Hf O Hf O Hf Hf O O Hf O O O Hf O O O O O O Hf O O Hf O O Hf O O Hf O Hf O Hf O Hf Hf Hf O Hf O Hf O O O Hf O O O O O O O O O Hf O O Hf O Ti O Ti O Pr O O O Pr O O O O O O Ti O Ti Ti O Ti O", "tags": "11100011100110011011101000011110000000100010011110101111001111101011100022111121112122111221121122212221122111211111211112212211121212112211111211111111111111111111111", "positions_angstrom": [[3.919, 9.055, 9.979], [9.898, 3.289, 11.699], [1.346, 6.446, 11.09], [5.177, 0.056, 6.764], [10.236, 8.836, 7.15], [8.065, 0.122, 8.463], [5.278, 4.8, 12.949], [1.696, 10.384, 10.205], [7.223, 9.288, 11.573], [1.141, 4.42, 7.544], [4.697, 5.555, 5.584], [1.755, 8.468, 15.312], [3.833, 2.63, 12.859], [2.021, 5.082, 5.179], [1.091, 3.98, 5.977], [1.744, 7.999, 11.272], [2.627, 9.281, 10.968], [6.965, 6.523, 6.727], [9.22, 10.232, 9.53], [4.821, 4.766, 9.407], [1.19, 6.219, 9.469], [5.476, 10.496, 8.327], [6.851, 7.712, 11.408], [4.266, 1.364, 6.365], [8.49, 2.088, 6.734], [3.159, 6.142, 5.709], [2.283, 10.496, 5.394], [4.899, 10.354, 9.814], [1.522, 2.466, 10.067], [9.795, 1.132, 10.129], [5.398, 6.194, 9.942], [9.384, 10.019, 6.354], [2.674, 8.983, 5.907], [4.204, 9.258, 6.485], [2.622, 1.268, 6.377], [8.585, 3.684, 6.391], [8.774, 4.814, 7.571], [2.877, 6.382, 7.296], [2.374, 1.19, 9.518], [6.706, 0.15, 6.158], [2.934, 7.616, 5.025], [1.292, 8.655, 6.739], [1.494, 9.858, 14.504], [8.154, 0.487, 6.885], [1.854, 2.555, 5.799], [1.439, 7.039, 14.552], [3.241, 4.673, 9.149], [9.387, 7.97, 13.881], [5.124, 3.651, 10.552], [9.471, 7.399, 6.957], [5.146, 3.35, 12.159], [7.084, 4.106, 5.8], [7.466, 9.641, 13.127], [0.261, 2.06, 11.01], [6.089, 10.245, 10.905], [0.795, 8.647, 16.608], [10.009, 3.853, 5.544], [5.543, 4.683, 7.947], [3.187, 9.989, 12.288], [7.913, 6.961, 9.053], [8.079, 8.799, 14.411], [6.555, 2.542, 12.456], [5.204, 0.537, 15.86], [2.164, 1.002, 7.937], [6.932, 6.554, 10.284], [2.068, 5.464, 8.36], [6.386, 1.046, 14.887], [3.936, 1.184, 9.969], [0.894, 1.515, 12.422], [8.352, 6.4, 7.59], [6.032, 5.204, 6.474], [10.206, 9.215, 8.731], [9.04, 3.175, 22.128], [1.534, 10.036, 21.509], [9.629, 1.697, 20.267], [9.355, 6.16, 15.977], [6.857, 7.664, 17.795], [3.94, 4.502, 16.349], [2.977, 8.436, 21.957], [9.923, 4.759, 20.173], [6.344, 1.905, 21.792], [7.32, 9.777, 18.335], [9.619, 8.52, 23.772], [5.57, 3.576, 20.921], [1.565, 1.441, 23.434], [2.746, 1.4, 21.771], [2.696, 0.866, 13.578], [4.65, 5.576, 20.857], [5.935, 3.71, 16.931], [3.794, 3.218, 21.924], [8.351, 1.257, 21.923], [0.195, 10.404, 19.859], [9.317, 10.288, 18.316], [6.475, 4.592, 22.668], [5.656, 0.025, 20.922], [0.39, 4.606, 13.949], [9.431, 6.87, 21.886], [6.877, 7.583, 23.699], [5.602, 6.456, 22.747], [2.342, 5.504, 11.877], [9.545, 10.011, 21.632], [1.17, 3.392, 21.634], [1.646, 8.488, 23.588], [2.103, -0.058, 18.004], [8.481, 9.734, 15.648], [0.291, 6.762, 23.347], [1.388, 6.651, 21.649], [1.697, 1.447, 19.966], [5.539, 7.524, 19.734], [2.06, 4.912, 19.911], [1.557, 4.867, 23.657], [3.289, 1.493, 18.412], [3.98, 0.263, 14.889], [5.214, 9.51, 19.114], [8.249, 2.642, 18.808], [7.674, 4.496, 17.825], [8.384, 5.079, 21.888], [4.73, 6.639, 14.527], [0.701, 3.252, 19.581], [9.15, 2.097, 14.413], [0.463, 6.459, 19.711], [2.688, 5.012, 21.948], [0.177, 3.224, 23.328], [7.665, 5.21, 10.855], [8.047, 8.379, 22.294], [9.561, 1.259, 23.616], [2.368, 8.347, 18.121], [1.676, 6.409, 18.011], [4.316, 1.5, 20.106], [7.044, 10.173, 22.292], [3.302, 5.02, 18.156], [9.581, 5.05, 23.669], [4.668, 1.686, 16.906], [5.061, 8.227, 21.51], [7.188, 0.892, 19.609], [0.664, 8.491, 19.415], [3.607, 6.603, 23.009], [3.972, 10.36, 22.195], [4.967, 3.9, 18.768], [7.036, 6.668, 21.211], [5.277, 7.654, 16.246], [4.362, 6.902, 18.002], [7.435, 3.856, 20.266], [0.353, 10.109, 23.222], [1.435, 2.11, 14.828], [8.143, 6.228, 17.416], [3.132, 8.027, 19.983], [7.294, 2.304, 14.098], [9.234, 6.725, 18.657], [3.014, 5.085, 14.004], [8.616, 9.47, 10.794], [2.285, 3.162, 18.128], [10.302, 6.254, 11.684], [-0.11, 0.367, 16.252], [7.156, 2.098, 17.258], [7.346, 8.823, 20.093], [8.296, 5.451, 13.511], [3.225, 8.303, 16.098], [5.758, 9.694, 16.587], [6.936, 7.686, 14.801], [0.181, 2.804, 13.761], [10.081, 2.676, 17.974], [6.359, 5.719, 14.314], [10.077, 6.375, 14.415], [6.326, 5.755, 16.207], [9.058, 4.988, 11.933], [6.602, 3.759, 14.904]]}, "notes_on_the_results": {"known_limit": "Where our DFT code holds a lanthanide's 4f shell in the core, it uses pslibrary's PAW files with an added f projector. That projector was set by agreement with VASP, so a repeat in VASP isn't wholly independent. "}, "run_times": ["melt and quench of 2 cells with the learned potential PET-MAD, 64 runs (167 atoms): 2,218 to 6,392 s each on 4 vCPUs (AMD EPYC, Intel Xeon).", "r²SCAN relaxation in our DFT code, 128 runs (167 atoms): 130 to 1,013 s each on 16 vCPUs (AMD EPYC, Intel Xeon).", "HSE06 single point in our DFT code, 4 runs (167 atoms): 500 to 757 s each on 16 vCPUs (AMD EPYC)."]}